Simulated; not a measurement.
{"formula": "CuNbS3", "space_group": "Pnma", "property": "infrared spectrum", "method": {"name": "r²SCAN, from the harmonic vibrations at Γ and the Born charges", "program": "dft", "known_error": "In our tests of r²SCAN on 200 measured infrared and Raman lines of 41 crystals, half of the frequencies were within 1.6% and nine in ten within 7%, soft ones worst, but no intensity was compared with a measurement."}, "notes": ["By symmetry, the optical modes are 10Ag + 5B1g + 10B2g + 5B3g, seen in Raman spectra alone; 9B1u + 4B2u + 9B3u, seen in infrared spectra alone; and 5Au, seen in neither.", "Only a few kinds of bond are examined in naming a mode's motion, so it may also stretch others.", "The lines are at their harmonic, transverse frequencies. Stability away from Γ wasn't calculated. Intensities are areas, averaged over directions and for a mole of the formula as it's written. A relative one has the largest as 100, and is null where symmetry forbids the line. Brackets give the direction of the field that is absorbed. Only the main shares of the kinetic energy are given.", "The remaining notes are on the crystal's structure and ground state.", "r²SCAN puts Cu's and Ag's filled d levels too high, so such a compound's gap is typically 0.6 to 1.1 eV too narrow, and can close."], "values": {"infrared_active_lines": 22, "strongest_line_cm-1": 158, "its_intensity_km_per_mol": 1285, "total_intensity_km_per_mol": 2361, "highest_polar_longitudinal_frequency_cm-1": 440, "lines": [{"frequency_cm-1": 34, "symmetry": "Ag", "relative_intensity": null, "raman_active": true, "kinetic_energy": "Cu 34%, Nb 33%, S 33%"}, {"frequency_cm-1": 49, "symmetry": "B1g", "relative_intensity": null, "raman_active": true, "kinetic_energy": "Nb 45%, Cu 29%, S 26%"}, {"frequency_cm-1": 52, "symmetry": "Au", "relative_intensity": null, "raman_active": false, "kinetic_energy": "Nb 44%, S 32%, Cu 25%"}, {"frequency_cm-1": 65, "symmetry": "B3g", "relative_intensity": null, "raman_active": true, "kinetic_energy": "Nb 49%, Cu 28%, S 22%"}, {"frequency_cm-1": 67, "symmetry": "B2g", "relative_intensity": null, "raman_active": true, "kinetic_energy": "Nb 56%, S 26%, Cu 18%"}, {"frequency_cm-1": 77, "symmetry": "B3u (∥ a)", "relative_intensity": 0, "raman_active": false, "kinetic_energy": "Cu 40%, S 33%, Nb 27%"}, {"frequency_cm-1": 85, "symmetry": "B2g", "relative_intensity": null, "raman_active": true, "kinetic_energy": "Cu 53%, S 38%"}, {"frequency_cm-1": 86, "symmetry": "B1u (∥ c)", "relative_intensity": 0, "raman_active": false, "kinetic_energy": "S 39%, Nb 32%, Cu 29%"}, {"frequency_cm-1": 91, "symmetry": "Ag", "relative_intensity": null, "raman_active": true, "kinetic_energy": "Nb 36%, Cu 32%, S 32%"}, {"frequency_cm-1": 105, "symmetry": "B1u (∥ c)", "relative_intensity": 0, "raman_active": false, "kinetic_energy": "S 36%, Nb 32%, Cu 32%"}, {"frequency_cm-1": 109, "symmetry": "B3g", "relative_intensity": null, "raman_active": true, "kinetic_energy": "Cu 51%, Nb 39%"}, {"frequency_cm-1": 110, "symmetry": "Au", "relative_intensity": null, "raman_active": false, "kinetic_energy": "Cu 53%, Nb 36%"}, {"frequency_cm-1": 110, "symmetry": "B2u (∥ b)", "relative_intensity": 23, "raman_active": false, "kinetic_energy": "Cu 49%, Nb 41%"}, {"frequency_cm-1": 112, "symmetry": "B1g", "relative_intensity": null, "raman_active": true, "kinetic_energy": "Cu 50%, Nb 41%"}, {"frequency_cm-1": 113, "symmetry": "Ag", "relative_intensity": null, "raman_active": true, "kinetic_energy": "Nb 34%, S 34%, Cu 31%"}, {"frequency_cm-1": 121, "symmetry": "B3u (∥ a)", "relative_intensity": 0, "raman_active": false, "kinetic_energy": "S 42%, Nb 42%, Cu 16%"}, {"frequency_cm-1": 139, "symmetry": "B2g", "relative_intensity": null, "raman_active": true, "kinetic_energy": "Nb 38%, S 34%, Cu 27%"}, {"frequency_cm-1": 149, "symmetry": "Au", "relative_intensity": null, "raman_active": false, "kinetic_energy": "S 85%", "motion": "stretches Nb–S"}, {"frequency_cm-1": 158, "symmetry": "B2u (∥ b)", "relative_intensity": 100, "raman_active": false, "kinetic_energy": "S 79%, Nb 16%", "motion": "stretches Nb–S"}, {"frequency_cm-1": 164, "symmetry": "B3u (∥ a)", "relative_intensity": 0, "raman_active": false, "kinetic_energy": "Cu 56%, S 32%"}, {"frequency_cm-1": 182, "symmetry": "B2g", "relative_intensity": null, "raman_active": true, "kinetic_energy": "Cu 47%, Nb 29%, S 24%"}, {"frequency_cm-1": 185, "symmetry": "B1u (∥ c)", "relative_intensity": 0, "raman_active": false, "kinetic_energy": "Cu 62%, Nb 19%, S 18%"}, {"frequency_cm-1": 194, "symmetry": "Ag", "relative_intensity": null, "raman_active": true, "kinetic_energy": "Cu 48%, S 32%, Nb 21%"}, {"frequency_cm-1": 194, "symmetry": "B3g", "relative_intensity": null, "raman_active": true, "kinetic_energy": "S 94%", "motion": "stretches Nb–S"}, {"frequency_cm-1": 200, "symmetry": "B1g", "relative_intensity": null, "raman_active": true, "kinetic_energy": "S 91%", "motion": "stretches Nb–S"}, {"frequency_cm-1": 232, "symmetry": "B2g", "relative_intensity": null, "raman_active": true, "kinetic_energy": "S 62%, Cu 33%", "motion": "stretches Cu–S"}, {"frequency_cm-1": 237, "symmetry": "B1u (∥ c)", "relative_intensity": 0, "raman_active": false, "kinetic_energy": "S 61%, Cu 31%", "motion": "stretches Cu–S"}, {"frequency_cm-1": 238, "symmetry": "Ag", "relative_intensity": null, "raman_active": true, "kinetic_energy": "S 56%, Cu 37%", "motion": "stretches Cu–S"}, {"frequency_cm-1": 240, "symmetry": "B3u (∥ a)", "relative_intensity": 0, "raman_active": false, "kinetic_energy": "S 62%, Cu 33%", "motion": "stretches Cu–S"}, {"frequency_cm-1": 254, "symmetry": "B1g", "relative_intensity": null, "raman_active": true, "kinetic_energy": "S 95%", "motion": "stretches Nb–S"}, {"frequency_cm-1": 257, "symmetry": "B3g", "relative_intensity": null, "raman_active": true, "kinetic_energy": "S 94%", "motion": "stretches Nb–S"}, {"frequency_cm-1": 257, "symmetry": "B2u (∥ b)", "relative_intensity": 20, "raman_active": false, "kinetic_energy": "S 95%", "motion": "stretches Nb–S"}, {"frequency_cm-1": 257, "symmetry": "B1u (∥ c)", "relative_intensity": 4, "raman_active": false, "kinetic_energy": "S 95%"}, {"frequency_cm-1": 259, "symmetry": "B2g", "relative_intensity": null, "raman_active": true, "kinetic_energy": "S 96%"}, {"frequency_cm-1": 260, "symmetry": "Au", "relative_intensity": null, "raman_active": false, "kinetic_energy": "S 93%", "motion": "stretches Nb–S"}, {"frequency_cm-1": 261, "symmetry": "Ag", "relative_intensity": null, "raman_active": true, "kinetic_energy": "S 83%"}, {"frequency_cm-1": 265, "symmetry": "B3u (∥ a)", "relative_intensity": 1, "raman_active": false, "kinetic_energy": "S 80%"}, {"frequency_cm-1": 273, "symmetry": "B3u (∥ a)", "relative_intensity": 2, "raman_active": false, "kinetic_energy": "S 68%, Nb 20%"}, {"frequency_cm-1": 273, "symmetry": "Ag", "relative_intensity": null, "raman_active": true, "kinetic_energy": "S 82%"}, {"frequency_cm-1": 274, "symmetry": "B1u (∥ c)", "relative_intensity": 3, "raman_active": false, "kinetic_energy": "S 68%, Nb 22%", "motion": "stretches Cu–S"}, {"frequency_cm-1": 275, "symmetry": "B3g", "relative_intensity": null, "raman_active": true, "kinetic_energy": "S 79%, Cu 20%", "motion": "stretches Cu–S"}, {"frequency_cm-1": 275, "symmetry": "Au", "relative_intensity": null, "raman_active": false, "kinetic_energy": "S 79%, Cu 20%", "motion": "stretches Cu–S"}, {"frequency_cm-1": 275, "symmetry": "B2u (∥ b)", "relative_intensity": 2, "raman_active": false, "kinetic_energy": "S 78%, Cu 20%", "motion": "stretches Cu–S"}, {"frequency_cm-1": 276, "symmetry": "B1g", "relative_intensity": null, "raman_active": true, "kinetic_energy": "S 78%, Cu 20%", "motion": "stretches Cu–S"}, {"frequency_cm-1": 280, "symmetry": "B2g", "relative_intensity": null, "raman_active": true, "kinetic_energy": "S 70%, Nb 19%"}, {"frequency_cm-1": 348, "symmetry": "B3u (∥ a)", "relative_intensity": 12, "raman_active": false, "kinetic_energy": "S 83%, Nb 16%", "motion": "stretches Nb–S"}, {"frequency_cm-1": 355, "symmetry": "B1u (∥ c)", "relative_intensity": 0, "raman_active": false, "kinetic_energy": "S 85%", "motion": "stretches Nb–S"}, {"frequency_cm-1": 358, "symmetry": "B2g", "relative_intensity": null, "raman_active": true, "kinetic_energy": "S 79%, Nb 16%", "motion": "stretches Nb–S and Cu–S"}, {"frequency_cm-1": 359, "symmetry": "Ag", "relative_intensity": null, "raman_active": true, "kinetic_energy": "S 81%, Nb 17%", "motion": "stretches Nb–S"}, {"frequency_cm-1": 374, "symmetry": "B2g", "relative_intensity": null, "raman_active": true, "kinetic_energy": "S 95%", "motion": "stretches Nb–S and Cu–S"}, {"frequency_cm-1": 375, "symmetry": "B1u (∥ c)", "relative_intensity": 0, "raman_active": false, "kinetic_energy": "S 81%", "motion": "stretches Nb–S"}, {"frequency_cm-1": 375, "symmetry": "B3u (∥ a)", "relative_intensity": 2, "raman_active": false, "kinetic_energy": "S 86%", "motion": "stretches Nb–S"}, {"frequency_cm-1": 376, "symmetry": "Ag", "relative_intensity": null, "raman_active": true, "kinetic_energy": "S 88%", "motion": "stretches Nb–S and Cu–S"}, {"frequency_cm-1": 425, "symmetry": "Ag", "relative_intensity": null, "raman_active": true, "kinetic_energy": "S 80%, Nb 18%", "motion": "stretches Nb–S"}, {"frequency_cm-1": 428, "symmetry": "B1u (∥ c)", "relative_intensity": 13, "raman_active": false, "kinetic_energy": "S 77%, Nb 20%", "motion": "stretches Nb–S"}, {"frequency_cm-1": 433, "symmetry": "B3u (∥ a)", "relative_intensity": 0, "raman_active": false, "kinetic_energy": "S 76%, Nb 22%", "motion": "stretches Nb–S"}, {"frequency_cm-1": 436, "symmetry": "B2g", "relative_intensity": null, "raman_active": true, "kinetic_energy": "S 76%, Nb 22%", "motion": "stretches Nb–S"}]}, "structure": {"cell": {"a": 9.542, "b": 3.512, "c": 11.926}, "sites": [["Cu", "4c", 0.2287, 0.25, 0.2132], ["Nb", "4c", 0.3944, 0.25, 0.8657], ["S", "4c", 0.277, 0.25, 0.3988], ["S", "4c", 0.4182, 0.25, 0.0986], ["S", "4c", 0.4157, 0.25, 0.6748]], "relaxed_in": "r²SCAN", "starting_structure": "a calculated one from the Open Quantum Materials Database"}, "ground_state": {"method": "r²SCAN", "program": "dft", "energy_above_hull_meV_per_atom": 0, "magnetic_order": "none"}, "notes_on_the_results": {"notes": ["The Born charges, as means over directions and each element's atoms, are −0.05 for Cu, 5.02 for Nb and −1.66 for S. A line's dipole needn't follow from the mean Born charges, since their principal values run from −0.55 to 0.35 for Cu, from 2.25 to 9.04 for Nb and from −4.07 to −0.30 for S."]}, "run_times": {"this_property": ["r²SCAN DFPT Γ-point phonons, permittivity and Born charges with their ground state (20 atoms, 96 k-points, 420-point k-mesh for the density and further k-points of its own for the field's response): 7.5 min on 16 vCPUs (Intel Xeon)."]}}